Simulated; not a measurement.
{"formula": "AgAlTeSe", "space_group": "I2_12_12_1", "property": "electronic permittivity and Born charges", "method": {"name": "HSE06 perturbation theory, with the ions held, on the structure from r²SCAN+rVV10", "program": "dft", "known_error": "In our tests of HSE06 on 19 crystals without moments, the electronic permittivity was typically 2% from the measured one, and at worst 35% too low."}, "notes": ["The indices and the reflectance, at normal incidence, hold well below the gap and above the vibrations, and the polarisability is by Clausius and Mossotti's relation. A single permittivity is a mean over directions, and the single index and the reflectance follow from the mean electronic permittivity. The principal indices are listed lowest first, and the birefringence is their spread.", "Tensors have x along a and y in the plane of a and b, and a Born tensor is that of the atom at its site's listed position, with a row for each direction of the field.", "The structure's stability wasn't tested in HSE06.", "The values leave out spin–orbit coupling.", "The remaining notes are on the crystal's structure and ground state.", "r²SCAN+rVV10 puts Cu's and Ag's filled d levels too high, so such a compound's gap is typically 0.6 to 1.1 eV too narrow, and can close.", "With spin–orbit coupling a gap in r²SCAN+rVV10 is usually too narrow, so it needn't be nearer the real one than the gap without."], "structure": {"cell": {"a": 6.078, "b": 6.281, "c": 11.382}, "sites": [["Ag", "4c", 0, 0.25, 0.1107], ["Al", "4c", 0, 0.25, 0.6164], ["Te", "4a", 0.7328, 0, 0.25], ["Se", "4b", 0.25, 0.9593, 0]], "relaxed_in": "r²SCAN+rVV10", "starting_structure": "a calculated one, made by putting other elements into a structure from the Materials Project or the Crystallography Open Database and relaxing it with the learned potential PET-OMat"}, "values": {"electronic_permittivity": 6.54, "refractive_index": 2.56, "principal_refractive_indices": [2.529, 2.561, 2.583], "birefringence": 0.054, "reflectance_below_the_gap": 0.192, "electronic_polarisability_Å3_per_formula_unit": 16.8, "electronic_permittivity_tensor": [[6.56, 0, 0], [0, 6.67, 0], [0, 0, 6.39]], "born_charges_e": [{"site": "Ag", "mean": 1.12, "tensor": [[1.18, -0.16, 0], [-0.09, 1.25, 0], [0, 0, 0.94]]}, {"site": "Al", "mean": 2.52, "tensor": [[2.5, -0.19, 0], [0.17, 2.46, 0], [0, 0, 2.6]]}, {"site": "Te", "mean": -1.61, "tensor": [[-1.4, 0, 0], [0, -1.74, -0.58], [0, -0.47, -1.69]]}, {"site": "Se", "mean": -2.03, "tensor": [[-2.28, 0, -0.71], [0, -1.97, 0], [-0.62, 0, -1.85]]}]}, "ground_state": {"method": "r²SCAN+rVV10", "program": "dft", "energy_above_hull_meV_per_atom": 27, "magnetic_order": "none"}, "run_times": {"this_property": ["HSE06 single point (8 atoms, 3×3×3 k-mesh): 12 s on 16 vCPUs (AMD EPYC).", "HSE06 DFPT permittivity and Born charges with their ground state (8 atoms, 3×3×3 k-mesh, 4×4×4 k-mesh for the field's response in a reduced basis, 2×2×2 k-mesh for the exact exchange in that response): 10 min on 32 vCPUs (AMD EPYC).", "Together these used 5.4 vCPU-hours."]}}